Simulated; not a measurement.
{"formula": "PuO(OH)", "space_group": "P2_1/m", "property": "relaxed structure and formation energy", "method": {"name": "r²SCAN", "program": "dft", "known_error": "On compounds of Pa to Cm in our tests, with or without rVV10, it missed over 50 measured formation enthalpies by 0.07 to 0.08 eV per atom and 147 volumes by 2.2% on average."}, "notes": ["A learned potential took the relaxation's first steps, and DFT finished it. No distortion of lower symmetry was looked for, except any that an order of spins or orbitals brings, so the crystal may be unstable against one.", "The values with spin–orbit coupling rest on a further run, with no atom moved and the spins started along c. All the others leave it out. With Pa to Cm we haven't tested the coupling's effect on the formation energy against measurement, and it can differ much between functionals and between programs.", "The hull is built from a list of measured and predicted phases of these elements, in the same method. Most of those were relaxed by a learned potential and then loosely by DFT, which in a few left the potential's cell as it was.", "In our tests the cohesive energies of Th to Cm missed by up to 1 eV per atom.", "The density takes Pu's mass number as 244.", "The formation energy leaves out zero-point energy, which matters with so much hydrogen.", "A label such as O1 counts that element's sites, in the structure's order.", "The formation energy is relative to distorted δ-Pu (not its usual form, antiferromagnetic in r²SCAN, unlike the real metal), O₂ molecules and H₂ molecules.", "Our list of phases has no other structure of this formula, so none was compared.", "A partly filled 5f shell has several states in r²SCAN, and a calculation can end in one that is up to 0.1 eV per atom above the lowest, with another gap and another ranking of the magnetic orders.", "The moments on plutonium are the spins alone, without the orbital moment, which opposes the spin and is usually as large or larger. The real moments on plutonium, and their order, may be quite different, or they may vanish. With five 5f electrons plutonium's real moment is about 1 μB at most, and with six it is zero, so a larger spin here doesn't mean a larger real moment.", "Plutonium has no stable isotope, so this crystal is radioactive.", "With spin–orbit coupling a gap in r²SCAN is usually too narrow, so it needn't be nearer the real one than the gap without.", "r²SCAN can choose the wrong magnetic order, or give one to a crystal that really has none."], "caution": "Some of these results are doubtful; see the notes after them.", "structure": {"cell": {"a": 4.361, "b": 3.81, "c": 6.254, "beta": 106.55}, "sites": [["Pu", "2e", 0.1788, 0.25, 0.3064], ["O", "2e", 0.7379, 0.25, 0.4601], ["O", "2e", 0.7457, 0.25, 0.9381], ["H", "2e", 0.5213, 0.25, 0.9296]], "relaxed_in": "r²SCAN", "before_relaxation": {"source": "a calculated one from the Open Quantum Materials Database", "space_group": "P2_1/m", "cell": {"a": 4.423, "b": 3.84, "c": 6.238, "beta": 107.77}, "sites": [["Pu", "2e", 0.17, 0.25, 0.3085], ["O", "2e", 0.7366, 0.25, 0.454], ["O", "2e", 0.7451, 0.25, 0.9361], ["H", "2e", 0.5217, 0.25, 0.9297]]}}, "values": {"formation_energy_eV_per_atom": -2.562, "energy_above_hull_meV_per_atom": 123, "cohesive_energy_eV_per_atom": 5.38, "band_gap_eV": 0.79, "gap_is_direct": true, "least_direct_gap_eV": 0.79, "density_g_per_cm3": 9.24, "volume_Å3_per_atom": 12.45, "magnetic_order": "antiferromagnetic", "kind_of_order_is_decided_in_this_method": true, "net_moment_μB_per_formula_unit": 0.0, "formation_energy_with_spin_orbit_eV_per_atom": -2.543, "band_gap_with_spin_orbit_eV": 0.67, "dimensions_of_bonding": 3, "is_polar": false, "nearest_neighbours_Å": {"O–H": 0.96, "Pu–O": 2.35}, "neighbours": {"Pu": "7 O at 2.35 to 2.53 Å", "O1": "4 Pu (1 at 2.35, 2 at 2.36 and 1 at 2.38 Å)", "O2": "1 H at 0.96 Å and 3 Pu (2 at 2.52 and 1 at 2.53 Å)", "H": "1 O at 0.96 Å, facing 2 O at 2.49 Å (O–H···O 123°)"}, "shortest_distances_of_other_pairs_Å": {"Pu–Pu": 3.67}, "lowest_mixture_of_other_formulas": [{"formula": "PuO2", "space_group": "Fm-3m", "share_of_atoms": 0.75, "formation_energy_eV_per_atom": -3.581, "structure_is_from": "the Materials Project"}, {"formula": "H2", "share_of_atoms": 0.25}], "energy_above_that_mixture_meV_per_atom": 123}, "notes_on_the_results": {"notes": ["Through its 7 O, Pu shares edges with 8 Pu, and corners with 2 Pu.", "Against the structure on which the magnetic orders were first compared, the lowest one's relaxation strains the crystal by up to 2.3% and shifts atoms by up to 0.09 Å.", "The band gap is direct, at the zone-boundary point k = (0.5, 0.5, −0.5). The conduction bands are as low at the zone-boundary point k = (0.5, 0.5, 0), to within 0.01 eV. r²SCAN puts the filled 5f levels of plutonium too high and the empty ones too low, so the real gap may be much wider than r²SCAN's, as it was by 1.5 to 2 eV in our tests of three dioxides. Here k is in the reciprocal axes of the conventional cell."]}, "run_times": {"relaxation_and_ground_state": ["The learned potential PET-OMat, first guess at the structure, which DFT may not use (8 atoms): 7 s on 4 vCPUs (AMD EPYC).", "r²SCAN single point, 10 runs (8 atoms, spin-polarised): from 41 s (192 k-points, light settings) to 2.7 min (378 k-points) on 4 vCPUs (Intel Xeon), summing to 12 min.", "r²SCAN single point, 11 runs (spin-polarised): from 12 s (16 atoms, 100 k-points, light settings) to 53 s (16 atoms, 96 k-points, light settings) on 16 vCPUs, summing to 5.9 min.", "r²SCAN relaxation, 3 runs (spin-polarised): from 70 s (16 atoms, 96 k-points, 7 steps) to 2.1 min (8 atoms, 200 k-points, 10 steps) on 16 vCPUs (Intel Xeon), summing to 4.6 min.", "r²SCAN single point with band energies, 2 runs (8 atoms, 378 k-points, spin-polarised): 19 s (bands at 32 k-points) and 79 s (bands at 350 k-points) on 16 vCPUs.", "r²SCAN single point with band energies (8 atoms, 120 k-points, bands at 15 k-points, spin-polarised): 64 s on 4 vCPUs (Intel Xeon).", "r²SCAN+SOC single point with band energies, 2 runs (8 atoms, 120 k-points): 88 s (bands at 15 k-points) and 2.9 min (with a search for the band edges over many further k-points) on 16 vCPUs (Intel Xeon).", "Together these used 5.3 vCPU-hours."]}}